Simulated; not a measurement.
{"material": "amorphous Nb₂O₅ on Ga₂AsP", "family": "amorphous insulators on silicon, germanium and other cubic channels", "design": {"channel": "Ga2AsP", "host": "Nb", "guest": null, "share": 0.5, "nitrogen": 0}, "what": "one periodic stack of amorphous Nb₂O₅ and Ga₂AsP(001), with two interfaces", "formula": "Ga48Nb34As20O97P20", "method": "A stack is periodic, with two abrupt interfaces on Ga₂AsP(001), and has no native oxide, interlayer, hydrogen or fixed charge. Both of the channel's faces end in Ga. The insulator has just enough extra anions to take the electrons of the faces' cut bonds. The channel is an unstrained, ordered cell of eight atoms, and not a random alloy. The insulator was melted and quenched between the faces by the learned potential PET-MAD, with every mass set to 25 u, under restraints that keep the channel whole, its back bonds free of anions, the anions apart and the film unpolarised. Then r²SCAN relaxed it for up to about eight steps at one k-point, with the channel's inner planes held, and lined up the two sides by the potentials at their atoms. The insulator's edges are medians over 6 cells of the glass alone, which PET-MAD quenched and r²SCAN relaxed. They are from PBE0 with 1/ε∞ of exact exchange, in one snapshot of PET-MAD's zero-point and 300 K vibrations. The channel's edges are HSE06's at r²SCAN's lattice, with the valence edge raised as spin–orbit coupling raises r²SCAN's. The code is our DFT code, but for the channel's lattice and spin–orbit shift and the glass's ε∞, which are VASP's.", "check_against_measurements": {"summary": "This method failed its check, against internal photoemission from one group on 12 channels and photoemission from seven groups on silicon. Between channels, a change in the insulator's conduction edge over the channel's valence edge was 0.68 eV off (root mean square), where 0.5 was allowed and predicting no change gives 0.70. A change of insulator was 0.69 eV off for electrons, against 0.64, and 0.87 for holes, against 0.92. Without silica, both were about twice as far off as predicting no change. Against internal photoemission, the conduction edges of insulators other than silica lay 0.5 eV too low on silicon, on average, and 0.5 eV too high on germanium. Barriers for holes were 0.7 eV too high on average, and Al₂O₃'s and HfO₂'s on silicon 0.9 to 2.3 eV too high. Nine of the alloy channels weren't compared, SiGe among them. The channel's gap, which the barrier for electrons subtracts, is unchecked, as are the density, the permittivity and the bonds.", "properties": {}}, "caveats": ["The potential feels no long-range field, and it sets where the ions near the interface end up, and so the interface's dipole. Melting eight pairs again in r²SCAN moved their mean barriers by up to 0.7 eV, and the standard errors leave that out.", "A stack has a gap if r²SCAN gives it over 0.3 eV at its one k-point. The others are averaged in, and the mean is unsound if they are the majority.", "By our own rule, a cell is partly crystallised if its cations' strongest Bragg peak is over half a perfect crystal's. Glassy ones have 0.15 to 0.4 of it, and some lie between.", "The hybrid's gaps of these glasses can miss those of real films by about 2 eV either way. Silica's is 9.9 eV against a measured 8.9 (Afanas'ev and Stesmans, 2000)."], "this_stack": {"electron_barrier_ev": 0.069, "hole_barrier_ev": 3.384, "r2scan_gap_at_one_k_point_ev": 1.144}, "mean_of_all_stacks": {"electron_barrier_ev": 0.111, "hole_barrier_ev": 3.342, "percent_with_a_gap": 90.0}, "partly_crystallised": false, "strongest_bragg_peak_of_the_cations": 0.285, "mean_atom_of_the_channel_faces": {"bonds_to_insulator_anions": 2.188, "bonds_to_insulator_cations": 0.062, "bonds_along_the_face": 0.0, "share_with_under_four_bonds": 0.0}, "largest_force_left_ev_angstrom": 0.269, "quench_ps": 13.8, "structure_from_learned_potential": {"lattice_angstrom": [[11.115, 0.0, 0.0], [0.0, 11.115, 0.0], [0.0, 0.0, 39.27]], "sites_fractional": [["Ga", 0.036, 0.0241, 0.3551], ["Ga", 0.2615, 0.2837, 0.3537], ["Ga", 0.9952, 0.4917, 0.3554], ["Ga", 0.2685, 0.7549, 0.3515], ["Ga", 0.4663, 0.967, 0.3541], ["Ga", 0.7718, 0.2741, 0.3551], ["Ga", 0.4994, 0.496, 0.3471], ["Ga", 0.744, 0.8003, 0.3596], ["P", 0.1249, 0.3852, 0.3164], ["As", 0.3728, 0.1308, 0.3217], ["P", 0.1328, 0.8804, 0.3201], ["As", 0.3806, 0.6286, 0.3128], ["P", 0.6342, 0.373, 0.318], ["As", 0.8769, 0.1224, 0.3206], ["P", 0.6189, 0.8832, 0.3178], ["As", 0.8711, 0.6426, 0.3264], ["Ga", 0.0038, 0.2499, 0.2839], ["Ga", 0.2476, 0.006, 0.2836], ["Ga", 0.0044, 0.7531, 0.2858], ["Ga", 0.2469, 0.5034, 0.2814], ["Ga", 0.5073, 0.2484, 0.2839], ["Ga", 0.7464, 0.0037, 0.2837], ["Ga", 0.5105, 0.754, 0.2815], ["Ga", 0.7511, 0.5087, 0.2849], ["P", 0.125, 0.125, 0.2477], ["As", 0.375, 0.375, 0.2477], ["P", 0.125, 0.625, 0.2477], ["As", 0.375, 0.875, 0.2477], ["P", 0.625, 0.125, 0.2477], ["As", 0.875, 0.375, 0.2477], ["P", 0.625, 0.625, 0.2477], ["As", 0.875, 0.875, 0.2477], ["Ga", 0.0044, 0.0, 0.2123], ["Ga", 0.2456, 0.25, 0.2123], ["Ga", 0.0044, 0.5, 0.2123], ["Ga", 0.2456, 0.75, 0.2123], ["Ga", 0.5044, 0.0, 0.2123], ["Ga", 0.7456, 0.25, 0.2123], ["Ga", 0.5044, 0.5, 0.2123], ["Ga", 0.7456, 0.75, 0.2123], ["P", 0.125, 0.375, 0.1769], ["As", 0.375, 0.125, 0.1769], ["P", 0.125, 0.875, 0.1769], ["As", 0.375, 0.625, 0.1769], ["P", 0.625, 0.375, 0.1769], ["As", 0.875, 0.125, 0.1769], ["P", 0.625, 0.875, 0.1769], ["As", 0.875, 0.625, 0.1769], ["Ga", 0.0044, 0.25, 0.1415], ["Ga", 0.2456, 0.0, 0.1415], ["Ga", 0.0044, 0.75, 0.1415], ["Ga", 0.2456, 0.5, 0.1415], ["Ga", 0.5044, 0.25, 0.1415], ["Ga", 0.7456, 0.0, 0.1415], ["Ga", 0.5044, 0.75, 0.1415], ["Ga", 0.7456, 0.5, 0.1415], ["P", 0.125, 0.125, 0.1061], ["As", 0.375, 0.375, 0.1061], ["P", 0.125, 0.625, 0.1061], ["As", 0.375, 0.875, 0.1061], ["P", 0.625, 0.125, 0.1061], ["As", 0.875, 0.375, 0.1061], ["P", 0.625, 0.625, 0.1061], ["As", 0.875, 0.875, 0.1061], ["Ga", 0.0045, 0.0009, 0.0714], ["Ga", 0.2427, 0.2472, 0.0694], ["Ga", 0.9985, 0.5074, 0.0696], ["Ga", 0.2517, 0.7428, 0.073], ["Ga", 0.5021, 0.0021, 0.0686], ["Ga", 0.7405, 0.2525, 0.0715], ["Ga", 0.5088, 0.4964, 0.0726], ["Ga", 0.753, 0.7445, 0.0678], ["P", 0.1246, 0.3852, 0.0364], ["As", 0.3631, 0.1183, 0.0315], ["P", 0.124, 0.8618, 0.0409], ["As", 0.3844, 0.6213, 0.0394], ["P", 0.6161, 0.3696, 0.0357], ["As", 0.8729, 0.1324, 0.037], ["P", 0.6247, 0.871, 0.0337], ["As", 0.8807, 0.622, 0.0281], ["Ga", 0.9847, 0.2794, 0.0045], ["Ga", 0.2634, 0.9421, 0.0032], ["Ga", 0.0473, 0.7457, 0.9945], ["Ga", 0.2661, 0.4945, 0.0026], ["Ga", 0.4684, 0.2745, 0.9991], ["Ga", 0.7675, 0.9835, 0.0043], ["Ga", 0.505, 0.7347, 0.9992], ["Ga", 0.7186, 0.5019, 0.9989], ["Nb", 0.928, 0.9799, 0.7938], ["O", 0.5819, 0.2759, 0.4599], ["Nb", 0.5645, 0.5589, 0.9325], ["O", 0.594, 0.7047, 0.909], ["Nb", 0.0166, 0.5394, 0.5311], ["O", 0.6931, 0.0347, 0.8787], ["O", 0.5526, 0.8055, 0.849], ["O", 0.6772, 0.768, 0.4006], ["O", 0.4012, 0.6225, 0.8514], ["O", 0.3658, 0.4227, 0.3676], ["O", 0.1932, 0.2891, 0.9167], ["Nb", 0.0786, 0.7043, 0.8308], ["O", 0.3103, 0.2885, 0.4961], ["Nb", 0.1746, 0.3847, 0.4858], ["O", 0.0862, 0.1756, 0.9792], ["O", 0.5176, 0.0382, 0.3937], ["O", 0.8569, 0.5031, 0.5153], ["O", 0.4687, 0.1734, 0.9018], ["Nb", 0.8834, 0.9922, 0.4199], ["O", 0.3508, 0.9138, 0.8415], ["O", 0.5042, 0.7739, 0.7872], ["Nb", 0.8755, 0.3953, 0.6958], ["O", 0.8034, 0.4948, 0.6013], ["O", 0.7754, 0.1694, 0.5737], ["Nb", 0.2435, 0.9443, 0.8782], ["O", 0.0433, 0.5555, 0.5788], ["Nb", 0.6719, 0.8201, 0.8051], ["O", 0.3677, 0.3875, 0.9819], ["O", 0.9615, 0.6693, 0.867], ["O", 0.9135, 0.0748, 0.6323], ["O", 0.3198, 0.8448, 0.9097], ["O", 0.0299, 0.8558, 0.8035], ["O", 0.0322, 0.9704, 0.4005], ["O", 0.8802, 0.055, 0.834], ["O", 0.5487, 0.1689, 0.9681], ["O", 0.8458, 0.5268, 0.7311], ["O", 0.9838, 0.6202, 0.7971], ["O", 0.2199, 0.3145, 0.3994], ["O", 0.7392, 0.6843, 0.782], ["Nb", 0.7374, 0.2452, 0.4422], ["O", 0.9716, 0.7224, 0.5241], ["O", 0.5313, 0.3487, 0.5251], ["O", 0.8885, 0.6558, 0.459], ["O", 0.7635, 0.8266, 0.8438], ["Nb", 0.6072, 0.1156, 0.9275], ["O", 0.077, 0.3025, 0.454], ["O", 0.8418, 0.3868, 0.8771], ["O", 0.7581, 0.0162, 0.9554], ["O", 0.4271, 0.6574, 0.9562], ["O", 0.7897, 0.9113, 0.7766], ["O", 0.238, 0.7305, 0.8089], ["O", 0.6625, 0.4275, 0.9548], ["O", 0.6224, 0.5783, 0.4527], ["Nb", 0.7416, 0.1068, 0.5297], ["O", 0.121, 0.8477, 0.8649], ["O", 0.5634, 0.9431, 0.9204], ["O", 0.0665, 0.4678, 0.3985], ["O", 0.9079, 0.3527, 0.3727], ["Nb", 0.2791, 0.7413, 0.9489], ["O", 0.8052, 0.8155, 0.9104], ["O", 0.3818, 0.8441, 0.3722], ["O", 0.7662, 0.2963, 0.7259], ["O", 0.0889, 0.1752, 0.3711], ["O", 0.9921, 0.4816, 0.9233], ["Nb", 0.824, 0.377, 0.9304], ["Nb", 0.9489, 0.4771, 0.6141], ["Nb", 0.2594, 0.5068, 0.402], ["O", 0.9813, 0.7409, 0.9471], ["O", 0.731, 0.4818, 0.812], ["O", 0.4485, 0.0732, 0.4654], ["Nb", 0.6475, 0.8482, 0.8882], ["O", 0.7259, 0.7094, 0.502], ["O", 0.6099, 0.9967, 0.8112], ["Nb", 0.4815, 0.2382, 0.4982], ["O", 0.991, 0.3137, 0.716], ["O", 0.5104, 0.8248, 0.443], ["O", 0.0011, 0.008, 0.9223], ["O", 0.6142, 0.485, 0.8832], ["O", 0.9478, 0.2463, 0.9228], ["O", 0.8098, 0.3018, 0.6566], ["O", 0.1847, 0.6344, 0.9821], ["O", 0.9067, 0.17, 0.4232], ["Nb", 0.8557, 0.2065, 0.6177], ["Nb", 0.7065, 0.0998, 0.8339], ["O", 0.0622, 0.3723, 0.5237], ["O", 0.7828, 0.5629, 0.9229], ["Nb", 0.085, 0.1656, 0.9331], ["Nb", 0.8452, 0.5484, 0.7786], ["Nb", 0.3125, 0.2191, 0.8875], ["O", 0.4247, 0.4907, 0.9146], ["O", 0.5849, 0.5738, 0.3793], ["Nb", 0.8731, 0.2444, 0.7594], ["O", 0.1454, 0.5581, 0.502], ["O", 0.8994, 0.8961, 0.4587], ["Nb", 0.7797, 0.5535, 0.4742], ["O", 0.7165, 0.2426, 0.919], ["O", 0.9844, 0.311, 0.6056], ["O", 0.3205, 0.3669, 0.8636], ["O", 0.6244, 0.6294, 0.98], ["O", 0.9787, 0.0996, 0.7628], ["O", 0.1652, 0.5701, 0.8503], ["O", 0.2274, 0.0684, 0.915], ["Nb", 0.043, 0.2907, 0.405], ["O", 0.6982, 0.2535, 0.397], ["O", 0.8063, 0.9487, 0.5237], ["O", 0.242, 0.4767, 0.4492], ["Nb", 0.858, 0.8029, 0.4994], ["Nb", 0.5525, 0.6696, 0.4181], ["O", 0.227, 0.6263, 0.914], ["Nb", 0.3965, 0.7649, 0.8229], ["Nb", 0.7028, 0.4026, 0.8533], ["O", 0.9168, 0.3808, 0.7827], ["Nb", 0.9332, 0.6267, 0.9127], ["O", 0.9533, 0.5033, 0.6623], ["O", 0.804, 0.4001, 0.4501], ["O", 0.6323, 0.2494, 0.8444], ["O", 0.5765, 0.1092, 0.5231], ["O", 0.3879, 0.6106, 0.4138], ["O", 0.7083, 0.0528, 0.4428], ["Nb", 0.544, 0.9883, 0.4374], ["O", 0.7949, 0.1969, 0.4948], ["O", 0.7653, 0.1794, 0.7898], ["O", 0.8116, 0.9401, 0.38], ["O", 0.1684, 0.8659, 0.967], ["Nb", 0.3011, 0.5312, 0.879], ["O", 0.8745, 0.3646, 0.9771], ["O", 0.2592, 0.1153, 0.8548], ["O", 0.9045, 0.888, 0.9903], ["Nb", 0.8909, 0.9097, 0.9424], ["O", 0.1911, 0.6327, 0.3752], ["O", 0.3824, 0.8443, 0.9844]]}, "structure_after_r2scan": {"lattice_angstrom": [[11.115, 0.0, 0.0], [0.0, 11.115, 0.0], [0.0, 0.0, 39.27]], "sites_fractional": [["Ga", 0.0337, 0.0126, 0.3534], ["Ga", 0.2685, 0.2823, 0.3507], ["Ga", 0.9976, 0.4905, 0.3562], ["Ga", 0.2625, 0.7447, 0.3515], ["Ga", 0.459, 0.9592, 0.3553], ["Ga", 0.7719, 0.2681, 0.3524], ["Ga", 0.5046, 0.5087, 0.3482], ["Ga", 0.7103, 0.7652, 0.363], ["P", 0.1238, 0.3822, 0.3161], ["As", 0.3747, 0.1247, 0.3212], ["P", 0.1319, 0.8729, 0.319], ["As", 0.3781, 0.6263, 0.3123], ["P", 0.6327, 0.3761, 0.3186], ["As", 0.8746, 0.1143, 0.3198], ["P", 0.6144, 0.8771, 0.3192], ["As", 0.8661, 0.636, 0.3272], ["Ga", 0.0025, 0.2464, 0.2838], ["Ga", 0.2464, 0.0031, 0.2832], ["Ga", 0.0, 0.748, 0.2858], ["Ga", 0.2441, 0.5009, 0.2811], ["Ga", 0.5072, 0.2484, 0.2841], ["Ga", 0.7416, 0.9977, 0.2839], ["Ga", 0.5086, 0.753, 0.2815], ["Ga", 0.7517, 0.5078, 0.2848], ["P", 0.125, 0.125, 0.2477], ["As", 0.375, 0.375, 0.2477], ["P", 0.125, 0.625, 0.2477], ["As", 0.375, 0.875, 0.2477], ["P", 0.625, 0.125, 0.2477], ["As", 0.875, 0.375, 0.2477], ["P", 0.625, 0.625, 0.2477], ["As", 0.875, 0.875, 0.2477], ["Ga", 0.0044, 0.0, 0.2123], ["Ga", 0.2456, 0.25, 0.2123], ["Ga", 0.0044, 0.5, 0.2123], ["Ga", 0.2456, 0.75, 0.2123], ["Ga", 0.5044, 0.0, 0.2123], ["Ga", 0.7456, 0.25, 0.2123], ["Ga", 0.5044, 0.5, 0.2123], ["Ga", 0.7456, 0.75, 0.2123], ["P", 0.125, 0.375, 0.1769], ["As", 0.375, 0.125, 0.1769], ["P", 0.125, 0.875, 0.1769], ["As", 0.375, 0.625, 0.1769], ["P", 0.625, 0.375, 0.1769], ["As", 0.875, 0.125, 0.1769], ["P", 0.625, 0.875, 0.1769], ["As", 0.875, 0.625, 0.1769], ["Ga", 0.0044, 0.25, 0.1415], ["Ga", 0.2456, 0.0, 0.1415], ["Ga", 0.0044, 0.75, 0.1415], ["Ga", 0.2456, 0.5, 0.1415], ["Ga", 0.5044, 0.25, 0.1415], ["Ga", 0.7456, 0.0, 0.1415], ["Ga", 0.5044, 0.75, 0.1415], ["Ga", 0.7456, 0.5, 0.1415], ["P", 0.125, 0.125, 0.1061], ["As", 0.375, 0.375, 0.1061], ["P", 0.125, 0.625, 0.1061], ["As", 0.375, 0.875, 0.1061], ["P", 0.625, 0.125, 0.1061], ["As", 0.875, 0.375, 0.1061], ["P", 0.625, 0.625, 0.1061], ["As", 0.875, 0.875, 0.1061], ["Ga", 0.0052, 0.0001, 0.0708], ["Ga", 0.2435, 0.2475, 0.0694], ["Ga", 0.0009, 0.5052, 0.0701], ["Ga", 0.2493, 0.7452, 0.0724], ["Ga", 0.5027, 0.0023, 0.0687], ["Ga", 0.7419, 0.2512, 0.0714], ["Ga", 0.5082, 0.497, 0.0723], ["Ga", 0.751, 0.7467, 0.0682], ["P", 0.1282, 0.3875, 0.0356], ["As", 0.3649, 0.12, 0.031], ["P", 0.1242, 0.863, 0.0381], ["As", 0.3851, 0.6248, 0.0389], ["P", 0.6167, 0.3688, 0.0354], ["As", 0.8753, 0.1335, 0.0362], ["P", 0.625, 0.8719, 0.0333], ["As", 0.8778, 0.6181, 0.0287], ["Ga", 0.9887, 0.2799, 0.004], ["Ga", 0.2655, 0.9488, 0.0016], ["Ga", 0.0389, 0.7317, 0.9962], ["Ga", 0.2699, 0.4993, 0.0016], ["Ga", 0.4699, 0.2771, 0.9986], ["Ga", 0.7674, 0.9859, 0.004], ["Ga", 0.5057, 0.736, 0.9983], ["Ga", 0.7171, 0.4998, 0.9982], ["Nb", 0.938, 0.9839, 0.7913], ["O", 0.5744, 0.2511, 0.4536], ["Nb", 0.5674, 0.5631, 0.9319], ["O", 0.5999, 0.704, 0.9068], ["Nb", 0.0201, 0.534, 0.5249], ["O", 0.7017, 0.0319, 0.8772], ["O", 0.5559, 0.8188, 0.848], ["O", 0.6299, 0.8082, 0.4042], ["O", 0.4055, 0.6321, 0.8518], ["O", 0.3728, 0.418, 0.3669], ["O", 0.2015, 0.2917, 0.9162], ["Nb", 0.0846, 0.7073, 0.8298], ["O", 0.3108, 0.2679, 0.4936], ["Nb", 0.1778, 0.3679, 0.4825], ["O", 0.0909, 0.1804, 0.9778], ["O", 0.5011, 0.0306, 0.3962], ["O", 0.8751, 0.5063, 0.5024], ["O", 0.4757, 0.1738, 0.9], ["Nb", 0.889, 0.9666, 0.4179], ["O", 0.3539, 0.9197, 0.8378], ["O", 0.5149, 0.7702, 0.7865], ["Nb", 0.8827, 0.3912, 0.6935], ["O", 0.8164, 0.4378, 0.5972], ["O", 0.7847, 0.1696, 0.5728], ["Nb", 0.2509, 0.9474, 0.8759], ["O", 0.0385, 0.5445, 0.5743], ["Nb", 0.6804, 0.8219, 0.8033], ["O", 0.3733, 0.3933, 0.981], ["O", 0.9709, 0.6724, 0.8667], ["O", 0.9121, 0.0644, 0.6296], ["O", 0.3285, 0.847, 0.906], ["O", 0.0371, 0.858, 0.801], ["O", 0.0391, 0.9615, 0.3989], ["O", 0.8948, 0.0443, 0.8344], ["O", 0.5509, 0.172, 0.9666], ["O", 0.8537, 0.5229, 0.7288], ["O", 0.9893, 0.6224, 0.7956], ["O", 0.2183, 0.3043, 0.3959], ["O", 0.7479, 0.6852, 0.7788], ["Nb", 0.73, 0.2191, 0.4376], ["O", 0.9742, 0.7179, 0.5218], ["O", 0.54, 0.3449, 0.5151], ["O", 0.8696, 0.6121, 0.4312], ["O", 0.7692, 0.8133, 0.8419], ["Nb", 0.6118, 0.118, 0.9267], ["O", 0.0811, 0.2865, 0.4515], ["O", 0.8506, 0.393, 0.8765], ["O", 0.7589, 0.019, 0.9549], ["O", 0.4323, 0.6656, 0.9546], ["O", 0.8004, 0.91, 0.7748], ["O", 0.245, 0.732, 0.8072], ["O", 0.6652, 0.4281, 0.9541], ["O", 0.6151, 0.5661, 0.4468], ["Nb", 0.7318, 0.1029, 0.5307], ["O", 0.1281, 0.8497, 0.8622], ["O", 0.5697, 0.9437, 0.9195], ["O", 0.0651, 0.4543, 0.3995], ["O", 0.9064, 0.3456, 0.3718], ["Nb", 0.2815, 0.752, 0.9481], ["O", 0.8109, 0.8182, 0.9099], ["O", 0.3706, 0.838, 0.3734], ["O", 0.7797, 0.2926, 0.7257], ["O", 0.0831, 0.1657, 0.3685], ["O", 0.9981, 0.4886, 0.9237], ["Nb", 0.8277, 0.3807, 0.93], ["Nb", 0.9629, 0.4576, 0.6104], ["Nb", 0.2514, 0.4882, 0.3995], ["O", 0.9865, 0.7442, 0.9477], ["O", 0.7443, 0.4855, 0.8107], ["O", 0.4809, 0.0452, 0.4685], ["Nb", 0.6522, 0.8499, 0.8871], ["O", 0.7501, 0.7046, 0.4886], ["O", 0.6254, 0.9982, 0.8095], ["Nb", 0.482, 0.2219, 0.4946], ["O", 0.0027, 0.3142, 0.7138], ["O", 0.4819, 0.8024, 0.4495], ["O", 0.0024, 0.0127, 0.9229], ["O", 0.6206, 0.4817, 0.8826], ["O", 0.9552, 0.2533, 0.921], ["O", 0.8192, 0.2877, 0.6572], ["O", 0.187, 0.6435, 0.981], ["O", 0.905, 0.1511, 0.4197], ["Nb", 0.866, 0.2024, 0.6163], ["Nb", 0.7245, 0.098, 0.8329], ["O", 0.0683, 0.3644, 0.5208], ["O", 0.7876, 0.5647, 0.9228], ["Nb", 0.0896, 0.17, 0.9317], ["Nb", 0.8527, 0.5514, 0.7762], ["Nb", 0.3187, 0.2234, 0.8857], ["O", 0.4283, 0.4946, 0.9136], ["O", 0.5958, 0.619, 0.3737], ["Nb", 0.8945, 0.2442, 0.7573], ["O", 0.1478, 0.5484, 0.496], ["O", 0.9169, 0.8795, 0.4595], ["Nb", 0.7821, 0.5391, 0.4605], ["O", 0.7232, 0.2434, 0.9178], ["O", 0.0109, 0.2934, 0.6079], ["O", 0.3225, 0.3728, 0.8628], ["O", 0.6251, 0.6281, 0.9795], ["O", 0.0002, 0.0994, 0.7604], ["O", 0.1719, 0.5741, 0.8481], ["O", 0.2294, 0.0718, 0.9117], ["Nb", 0.0354, 0.2736, 0.4023], ["O", 0.6932, 0.2321, 0.3926], ["O", 0.789, 0.9401, 0.5268], ["O", 0.2525, 0.4595, 0.4466], ["Nb", 0.8613, 0.8117, 0.5008], ["Nb", 0.5282, 0.6745, 0.42], ["O", 0.229, 0.6325, 0.9126], ["Nb", 0.4017, 0.7686, 0.8214], ["Nb", 0.7136, 0.4066, 0.8521], ["O", 0.9284, 0.381, 0.7811], ["Nb", 0.9378, 0.632, 0.9126], ["O", 0.9548, 0.4951, 0.6584], ["O", 0.7983, 0.3718, 0.4457], ["O", 0.6542, 0.2497, 0.8415], ["O", 0.5668, 0.1118, 0.5284], ["O", 0.3833, 0.6011, 0.4089], ["O", 0.7153, 0.0273, 0.4386], ["Nb", 0.5503, 0.957, 0.4352], ["O", 0.7821, 0.1764, 0.4929], ["O", 0.7951, 0.1639, 0.7881], ["O", 0.8227, 0.891, 0.3817], ["O", 0.184, 0.8834, 0.9623], ["Nb", 0.3048, 0.5376, 0.8789], ["O", 0.8787, 0.3639, 0.9758], ["O", 0.269, 0.1216, 0.8525], ["O", 0.9023, 0.8889, 0.9903], ["Nb", 0.8935, 0.9127, 0.9428], ["O", 0.1817, 0.6165, 0.3727], ["O", 0.3847, 0.8474, 0.9842]]}, "definitions": "The barrier for holes is the channel's valence edge less the insulator's, and that for electrons is the insulator's conduction edge less the channel's. By our own rule, the glass's valence edge passes over one filled level for every 20 anions, which in oxides usually puts it 0.2 to 0.7 eV under the highest, and with nitrogen can put it further. Its conduction edge passes over up to as many empty levels that are spread over fewer than ten atoms.", "run_times": ["r²SCAN and HSE06 on the channel's crystal in our DFT code (8 atoms): 49 s on 16 vCPUs (AMD EPYC).", "melt, quench and vibrations of the glass with PET-MAD, 6 runs (98 atoms): 1,696 to 1,790 s each on 4 vCPUs (Intel Xeon).", "r²SCAN relaxation of the glass in our DFT code, 6 runs (98 atoms): 217 to 749 s each on 16 vCPUs (AMD EPYC, Intel Xeon).", "levels of the glass in our DFT code, once with HSE06 and twice with dielectric-dependent PBE0, 6 runs (98 atoms): 242 to 459 s each on 16 vCPUs (AMD EPYC).", "melt and quench of the insulator on the channel with PET-MAD, 10 runs (219 atoms): 1,063 to 2,668 s each on 16 vCPUs (AMD EPYC).", "r²SCAN relaxation of the stack in our DFT code, 10 runs (219 atoms): 267 to 671 s each on 16 vCPUs (AMD EPYC, Intel Xeon)."]}